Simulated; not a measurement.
{"formula": "Ca2MgRh2", "space_group": "P4/mbm", "property": "Bader charges", "method": {"name": "r²SCAN, with Bader's analysis of the density", "program": "our DFT code", "known_error": "In our tests on over 100 crystals, our DFT code's and VASP's mean charges of an element differed by 0.01 e in the median, and by about 0.3 e at most, in perchlorates, where our DFT code's match a calculation with all the electrons."}, "notes": ["A Bader charge is not an oxidation state: in a salt it's usually smaller, and in an alloy it also counts how the atoms share the space.", "Our own script averages the atoms' charges, and gives any maximum of the density on a bond between two like atoms of a non-metal or metalloid to those atoms.", "Electrons between the atoms, as in an electride, count as an atom's unless the density has a maximum there."], "structure": {"cell": {"a": 6.99, "c": 4.339}, "sites": [["Ca", "4g", 0.1696, 0.6696, 0], ["Mg", "2b", 0, 0, 0.5], ["Rh", "4h", 0.3683, 0.8683, 0.5]], "relaxed_in": "r²SCAN", "starting_structure": "a calculated one from the Open Quantum Materials Database"}, "values": {"mean_charges_e": {"Ca": 1.28, "Mg": 1.3, "Rh": -1.93}, "mean_basin_volumes_Å3": {"Ca": 14.1, "Mg": 9.7, "Rh": 34.1}}, "ground_state": {"method": "r²SCAN", "program": "our DFT code", "energy_above_hull_meV_per_atom": 43, "magnetic_order": "none"}, "notes_on_the_results": {"notes": ["The remaining notes are on the crystal's structure and ground state.", "The crystal lies 43 meV per atom above another structure of this formula, one from OQMD in space group Immm."]}, "run_times": {"this_property": ["Our DFT code, r²SCAN single point with Bader charges (10 atoms, 400 k-points): 21 s on 4 vCPUs (AMD EPYC)."]}}